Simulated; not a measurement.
{"formula": "CsSeCN", "space_group": "Pnma", "property": "surface energy and band edges", "of": {"face": "(0 0 1)", "termination": "Se, with Cs at 0.67 Å beneath it as cut"}, "method": {"name": "r²SCAN+rVV10 on a slab, with HSE06 for the band edges that are marked so", "program": "dft", "known_error": "In our tests on ten faces, ionisation energies were on average 0.4 eV off in HSE06 and 0.8 in r²SCAN, and up to 1.1 and 1.7 too low (MgO), and seven faces' affinities 0.3 and 0.4 eV off on average, and up to 0.9 and 1.2; the surface energy is untested."}, "notes": ["The cut breaks 11.8 Cs–Se (3.81 to 3.88 Å) and 3.9 Cs–N (3.16 Å) bonds per nm², besides 3.9 Cs–C (3.75 Å) contacts, for the two new faces together.", "The slab is bare and stoichiometric. A learned potential (PET-OMat) chose its cut and starting positions, from which r²SCAN+rVV10 relaxed it, with its middle held. A reconstruction may have been missed.", "The remaining notes are on the crystal's structure and ground state.", "The gap in r²SCAN+rVV10 is typically 20 to 30% too narrow, by our tests."], "structure": {"cell": {"a": 8.086, "b": 6.3, "c": 8.483}, "sites": [["Cs", "4c", 0.1803, 0.25, 0.1147], ["C", "4c", 0.1828, 0.25, 0.5564], ["N", "4c", 0.2968, 0.25, 0.4703], ["Se", "4c", 0.0156, 0.25, 0.6939]], "relaxed_in": "r²SCAN+rVV10", "starting_structure": "a calculated one from the Open Quantum Materials Database", "slab": {"atoms": 48, "thickness_A": 25.4, "surface_cell": {"a": 6.3, "b": 8.09, "gamma": 90.0}}}, "values": {"surface_energy_J_per_m2": 0.21, "ionisation_energy_eV": 5.38, "electron_affinity_eV": 1.16, "ionisation_energy_hse06_eV": 5.76, "electron_affinity_hse06_eV": 0.83, "gap_at_face_eV": 4.22, "tensile_surface_stress_averaged_over_directions_N_per_m": 0.0, "outer_atoms_move_out_from_slab_middle_A": {"Se": -0.01}}, "ground_state": {"method": "r²SCAN+rVV10", "program": "dft", "energy_above_hull_meV_per_atom": 125, "magnetic_order": "none"}, "run_times": {"this_property": ["The learned potential PET-OMat, first guess at the structure, which DFT may not use (16 atoms): 12 s on 4 vCPUs (AMD EPYC).", "The learned potential PET-OMat, screening and relaxations of candidate slabs, 3 runs (at most 128 atoms): from 1.7 min (1 face) to 11 min (12 faces) on 16 vCPUs (AMD EPYC), summing to 15 min.", "r²SCAN+rVV10 relaxation in a fixed cell, 8 runs (cell with vacuum): from 19 s (32 atoms, 4 k-points, 5 steps) to 40 s (48 atoms, 6 k-points, 7 steps) on 16 vCPUs (AMD EPYC), summing to 3.7 min.", "r²SCAN+rVV10 single point, 8 runs (cell with vacuum): from 11 s (32 atoms, 9 k-points) to 29 s (48 atoms, 12 k-points) on 16 vCPUs (AMD EPYC), summing to 2.5 min.", "r²SCAN+rVV10 single point, 7 runs: from 11 s (16 atoms, 36 k-points) to 38 s (32 atoms, 4 k-points, cell with vacuum) on 4 vCPUs (AMD EPYC), summing to 2.8 min.", "r²SCAN+rVV10 single point with band energies, 4 runs (48 atoms, bands at 16 k-points, cell with vacuum): from 34 s (9 k-points) to 57 s (12 k-points) on 16 vCPUs (AMD EPYC), summing to 3.1 min.", "r²SCAN+rVV10 single point with band energies, 2 runs (16 atoms, bands at 1 k-point): 13 s (3×3×3 k-mesh) and 13 s (16 k-points) on 4 vCPUs (AMD EPYC).", "HSE06 single point with band energies (16 atoms, 3×3×3 k-mesh, bands at 2 k-points): 16 s on 16 vCPUs (AMD EPYC).", "HSE06 single point, 4 runs (32 atoms, 4 k-points, cell with vacuum): 29 to 43 s each on 16 vCPUs (AMD EPYC), summing to 2.5 min.", "Together these used 7.4 vCPU-hours.", "These runs were for 4 cuts of its faces together."]}}